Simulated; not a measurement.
{"formula": "WMo3", "space_group": "Immm", "property": "plasma frequency and Fermi velocity", "method": {"name": "r²SCAN", "program": "The DFT code and BoltzTraP2 26.3.1", "known_error": "In our tests on 28 metals, its plasma frequencies missed the measured ones by 13% in the median and were mostly too high, most of all in the magnets Fe and FeSn, at 1.7 and 2.6 times the measured."}, "notes": ["BoltzTraP2 interpolated the bands from 1455 irreducible k-points. The sums over the Fermi surface are at 300 K, without spin–orbit coupling. The plasma frequency is Drude's, unscreened. All electrons are taken to have one mean free path λ, which isn't calculated. Correlations that make electrons heavier are left out."], "values": {"plasma_frequency_eV": 7.83, "rms_fermi_velocity_1e5_m_per_s": 8.59, "resistivity_times_mean_free_path_1e-16_ohm_m2": 7.32, "lowest_plasma_frequency_eV": 7.72, "highest_plasma_frequency_eV": 7.89, "resistivity_times_mean_free_path_along_best_axis_1e-16_ohm_m2": 7.23, "resistivity_times_mean_free_path_along_worst_axis_1e-16_ohm_m2": 7.4}, "structure": {"cell": {"a": 3.155, "b": 4.463, "c": 8.927}, "sites": [["W", "2a", 0, 0, 0], ["Mo", "2c", 0.5, 0.5, 0], ["Mo", "4j", 0.5, 0, 0.25]], "relaxed_in": "r²SCAN", "starting_structure": "a calculated one from the Alexandria database"}, "ground_state": {"method": "r²SCAN", "program": "dft", "energy_above_hull_meV_per_atom": 2, "magnetic_order": "none"}, "notes_on_the_results": {"notes": ["The plasma frequency is 7.89 eV along c, 7.88 along a and 7.72 along b, with a root mean square of 7.83.", "The resistivity times λ is 7.23 × 10⁻¹⁶ Ω m² along a, 7.34 along c and 7.40 along b, with a harmonic mean of 7.32."]}, "run_times": {"this_property": ["r²SCAN single point with band energies, 4 runs (4 atoms, 800 k-points): from 12 s (bands at 320 k-points) to 23 s (bands at 210 k-points) on 4 vCPUs, summing to 70 s.", "r²SCAN single point with band energies (4 atoms, 800 k-points, bands at 1,455 k-points): 11 s on 16 vCPUs (AMD EPYC).", "BoltzTraP2, band interpolation and Boltzmann transport, 3 runs (4 atoms): from 14 s (7 bands, 210 irreducible k-points) to 26 s (8 bands, 1,455 irreducible k-points) on 4 vCPUs (Intel Xeon), summing to 57 s.", "Together these used 11 vCPU-minutes."]}}